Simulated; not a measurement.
{"formula": "Li2Zr2Ir2SnGe", "space_group": "P-4m2", "property": "relaxed structure and formation energy", "method": {"name": "r²SCAN", "program": "dft", "known_error": "On alloys and other crystals with few anions or none in our tests, it missed measured formation enthalpies by 0.05 eV per atom and volumes by 1.5% on average. Its competing phases and elements may have used any of our builds. Put on one zero, their energies agreed within 0.13 meV per atom in nine of ten, but about one magnetic run in fifty ended in another state."}, "notes": ["A learned potential took the relaxation's first steps, and DFT finished it. No distortion of lower symmetry was looked for, except any that an order of spins or orbitals brings, so the crystal may be unstable against one.", "The values with spin–orbit coupling rest on a further run, with no atom moved. All the others leave it out.", "The hull is built from a list of measured and predicted phases of these elements, in the same method. Most of those were relaxed by a learned potential and then loosely by DFT, which in a few left the potential's cell as it was.", "In our tests the cohesive energies of 22 transition metals missed by 0.4 eV per atom on average, and a compound carries its elements' errors in proportion.", "A label such as Zr1 counts that element's sites, in the structure's order.", "Our list of phases has no other structure of this formula, so none was compared.", "In an intermetallic compound, boride, carbide or silicide of a transition metal, the gap in r²SCAN can be too wide as well as too narrow."], "values": {"formation_energy_eV_per_atom": -0.831, "energy_above_hull_meV_per_atom": 0, "cohesive_energy_eV_per_atom": 5.32, "band_gap_eV": 1.74, "gap_is_direct": false, "least_direct_gap_eV": 2.14, "density_g_per_cm3": 9.97, "volume_Å3_per_atom": 16.07, "magnetic_order": "none", "formation_energy_with_spin_orbit_eV_per_atom": -0.824, "band_gap_with_spin_orbit_eV": 1.74, "least_direct_gap_with_spin_orbit_eV": 2.06, "dimensions_of_bonding": 3, "is_polar": false, "nearest_neighbours_Å": {"Li–Ge": 2.7, "Li–Zr": 2.7, "Zr–Ir": 2.72, "Ir–Sn": 2.78}, "neighbours": {"Li": "4 Zr (2 at 2.70 and 2 at 2.81 Å), 2 Ge at 2.70 Å, 2 Sn at 2.81 Å and 5 Ir (1 at 3.03 and 4 at 3.18 Å)", "Zr1": "4 Ir at 2.78 Å, 4 Li at 2.81 Å, 4 Sn at 3.18 Å and 2 Ge at 3.19 Å", "Zr2": "4 Li at 2.70 Å, 4 Ir at 2.72 Å, 4 Ge at 3.18 Å and 2 Sn at 3.19 Å", "Ir": "4 Zr (2 at 2.72 and 2 at 2.78 Å), 2 Ge at 2.72 Å, 2 Sn at 2.78 Å and 5 Li (1 at 3.03 and 4 at 3.18 Å)", "Sn": "4 Ir at 2.78 Å, 4 Li at 2.81 Å and 6 Zr (4 at 3.18 and 2 at 3.19 Å)", "Ge": "4 Li at 2.70 Å, 4 Ir at 2.72 Å and 6 Zr (4 at 3.18 and 2 at 3.19 Å)"}, "lowest_mixture_of_other_formulas": [{"formula": "LiZrIrSn", "space_group": "F-43m", "share_of_atoms": 0.5, "formation_energy_eV_per_atom": -0.851, "structure_is_from": "Alexandria"}, {"formula": "ZrIrGe", "space_group": "Pnma", "share_of_atoms": 0.275, "formation_energy_eV_per_atom": -0.968, "structure_is_from": "the Materials Project"}, {"formula": "Li15Ge4", "space_group": "I-43d", "share_of_atoms": 0.158, "formation_energy_eV_per_atom": -0.357, "structure_is_from": "the Materials Project"}, {"formula": "ZrIr", "space_group": "Cmcm", "share_of_atoms": 0.067, "formation_energy_eV_per_atom": -0.972, "structure_is_from": "the Materials Project"}], "energy_above_that_mixture_meV_per_atom": -18}, "structure": {"cell": {"a": 4.491, "c": 6.372}, "sites": [["Li", "2g", 0, 0.5, 0.2659], ["Zr", "1a", 0, 0, 0], ["Zr", "1c", 0.5, 0.5, 0.5], ["Ir", "2g", 0, 0.5, 0.7419], ["Sn", "1b", 0.5, 0.5, 0], ["Ge", "1d", 0, 0, 0.5]], "relaxed_in": "r²SCAN", "before_relaxation": {"source": "a calculated one from the Open Quantum Materials Database", "space_group": "P-4m2", "cell": {"a": 4.513, "c": 6.407}, "sites": [["Li", "2g", 0, 0.5, 0.2648], ["Zr", "1a", 0, 0, 0], ["Zr", "1c", 0.5, 0.5, 0.5], ["Ir", "2g", 0, 0.5, 0.7415], ["Sn", "1b", 0.5, 0.5, 0], ["Ge", "1d", 0, 0, 0.5]]}}, "notes_on_the_results": {"notes": ["The formation energy is relative to bcc Li, ω-Zr (lower in r²SCAN than its usual form), fcc Ir, grey Sn and diamond Ge.", "No moments survive from a start with parallel spins.", "The band gap is indirect, from R to M. The least direct gap lies at a point near k = (0.3, 0, 0). Here k is in the reciprocal axes of the conventional cell."]}, "run_times": {"relaxation_and_ground_state": ["The learned potential PET-MAD, first guess at the structure, which DFT may not use (8 atoms): 12 s on 4 vCPUs (Intel Xeon).", "r²SCAN single point, 3 runs (8 atoms): from 6 s (75 k-points) to 11 s (294 k-points) on 4 vCPUs (Intel Xeon), summing to 28 s.", "r²SCAN relaxation (8 atoms, 64 k-points, 6 steps): 12 s on 4 vCPUs (Intel Xeon).", "r²SCAN single point with band energies, 2 runs (8 atoms, 64 k-points): 14 s (bands at 67 k-points) and 15 s (bands at 27 k-points) on 4 vCPUs (Intel Xeon).", "r²SCAN+SOC single point with band energies (8 atoms, 75 k-points, bands at 10 k-points): 17 s on 4 vCPUs (Intel Xeon).", "Together these used 6.5 vCPU-minutes."]}}